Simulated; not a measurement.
{"formula": "CaY2In", "space_group": "P4/mmm", "property": "optical response and colour of a metal", "method": {"name": "r²SCAN", "program": "dft", "known_error": "In our tests on 21 metals, its reflectance near 633 nm missed the measured one by 4 percentage points in the median, but by 19 to 28 in copper, TiN and AuAl₂, and in an earlier test by 38 in VN."}, "notes": ["The spectrum is that of independent particles, without local fields or spin–orbit coupling. The free electrons' damping isn't calculated, but taken as 0.1 eV. The transitions between bands are smeared by 0.1 eV, and their lifetimes, which would smooth peaks and dips, are left out.", "A reflectance is a flat surface's at normal incidence, and the colour is that of its mirror reflection in daylight. They and ε are means over polarisations. The film is free-standing and has that mean ε, and the sunlight is AM1.5G. The sphere is far smaller than the wavelength, and a value for a range is a mean over photon energy.", "These are the figures of the magnetic order that is given, and can change much with that order. The plasma energy and colour can be far off if the moments are false.", "The lowest plasmon is taken as the first energy at which ε₁ rises through zero with an ε₂ under 2, or under 5 if that zero is sharp. The strongest peak of energy loss can lie far higher. Over 8 eV ε₁ often grazes zero, so the plasmon can be many eV wide, and another zero could have counted. Its energy hasn't been tested against measurement."], "caution": "The crystal's structure or ground state is in some doubt; see the notes after the results.", "structure": {"cell": {"a": 4.979, "c": 4.796}, "sites": [["Ca", "1a", 0, 0, 0], ["Y", "2e", 0, 0.5, 0.5], ["In", "1c", 0.5, 0.5, 0]], "relaxed_in": "r²SCAN", "starting_structure": "a calculated one from the Alexandria database"}, "values": {"unscreened_plasma_energy_of_free_electrons_eV": 2.79, "least_unscreened_plasma_energy_over_polarisations_eV": 1.96, "polarisation_of_plasmon_and_onset": "across c", "lowest_plasmon_eV": 11.89, "interband_onset_eV": null, "reflectance_percent": {"450 nm": 43, "550 nm": 46, "633 nm": 58, "650 nm": 60}, "permittivity_at_633_nm": {"ε1": -6.3, "ε2": 12}, "interband_ε2": {"0.5 eV": 28, "0.75 eV": 30, "1 eV": 32, "1.25 eV": 28, "1.5 eV": 27, "2 eV": 11, "3 eV": 7.3, "5 eV": 8.6}, "plasmonic_quality_−ε1/ε2_at_633_nm": 0.51, "colour_CIELAB": {"L*": 75, "a*": 6, "b*": 5, "C*": 8}, "sunlight_absorbed_by_an_opaque_piece_percent": 45, "daylight_through_a_10_nm_film_percent": 39, "width_of_hyperbolic_range_eV": 0.0, "absorption_of_a_small_sphere_in_water_um2_per_um3": {"400 to 700 nm": 26, "700 to 1350 nm": 5.3}, "mean_interband_ε2_from_800_to_2500_nm": 30}, "ground_state": {"method": "r²SCAN", "program": "dft", "energy_above_hull_meV_per_atom": 90, "magnetic_order": "antiferromagnetic", "kind_of_order_is_decided_in_this_method": false}, "notes_on_the_results": {"notes": ["The free electrons' plasma energy is 2.79 eV (3.1 across c and 2.0 along c). The plasmon is given for light polarised across c, where the crystal conducts best. That polarisation's ε₁ first rises through zero at 0.60 eV, but with an ε₂ of 31 that is too damped to count as a plasmon. The lowest zero that is sharp, or has little loss, is the plasmon at 11.89 eV.", "Up to 8 eV, the mean ε₂ of the transitions between bands has a local peak of 9.6 at 4.8 eV. For light polarised across c, the ε₂ of the transitions between bands is already over 1 at 0.3 eV, the lowest energy that is looked at, so no onset is given. A clear window, in which it stays under 1 just above the plasmon, is looked for only where the plasmon lies under 5 eV.", "Between 0.5 and 5 eV, a small sphere of it in water absorbs with its most prominent peak at 4.04 eV, where its cross-section for each volume is 53 μm² per μm³ and ε is −0.62 + 6.1i for the polarisation that absorbs most. The sphere's plasmon needs ε₁ near −3.5 and a small ε₂.", "From 3.61 eV to 4.14 eV, ε₁ is negative for one polarisation and positive for another, and that is the widest of several such stretches. But to count as hyperbolic it has to be larger in size than ε₂ in both, and no such range is 0.05 eV wide. Within that stretch it comes nearest at 3.78 eV, where ε is −1.5 + 7.8i across c and 1.5 + 7.5i along c.", "The remaining notes are on the crystal's structure and ground state.", "The magnetic order is undecided, since the lowest states are too close to rank with confidence. DFT often gives a metal weak moments that the real one lacks, so this one's may not be real."]}, "run_times": {"this_property": ["r²SCAN single point with independent-particle optics (8 atoms, 968 k-points, 484-point k-mesh for the optics, 142 bands, k·p interpolation between the k-points, spin-polarised): 73 s on 16 vCPUs (AMD EPYC)."]}}